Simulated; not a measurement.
{"formula": "BaPdF4", "space_group": "I4/mcm", "property": "Bader charges", "method": {"name": "r²SCAN, with Bader's analysis of the density", "program": "our DFT code", "known_error": "In our tests on over 100 crystals, our DFT code's and VASP's mean charges of an element differed by 0.01 e in the median, and by about 0.3 e at most, in perchlorates, where our DFT code's match a calculation with all the electrons."}, "notes": ["A Bader charge is not an oxidation state: in a salt it's usually smaller, and in an alloy it also counts how the atoms share the space.", "Our own script averages the atoms' charges, and gives any maximum of the density on a bond between two like atoms of a non-metal or metalloid to those atoms.", "The remaining notes are on the crystal's structure and ground state.", "In our tests on compounds of Rh, Ir, Pd, Pt or Au with oxygen or a halogen, the gap in r²SCAN was typically 30 to 50% narrower than HSE06's, which may itself be too wide."], "structure": {"cell": {"a": 6.182, "c": 10.875}, "sites": [["Ba", "4a", 0, 0, 0.25], ["Pd", "4d", 0, 0.5, 0], ["F", "16l", 0.1611, 0.6611, 0.128]], "relaxed_in": "r²SCAN", "starting_structure": "a calculated one from the Materials Project"}, "values": {"mean_charges_e": {"Ba": 1.75, "Pd": 1.13, "F": -0.72}, "mean_basin_volumes_Å3": {"Ba": 23.9, "Pd": 18.6, "F": 14.9}}, "ground_state": {"method": "r²SCAN", "program": "our DFT code", "energy_above_hull_meV_per_atom": 0, "magnetic_order": "none"}, "run_times": {"this_property": ["Our DFT code, r²SCAN single point with Bader charges (12 atoms, 200 k-points): 6 s on 4 vCPUs (AMD EPYC)."]}}